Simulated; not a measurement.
{"material": "AlN with Zn on 12.5% of the cation sites and Ti on 12.5% of the cation sites, stress-free", "series": ["AlN with 6 X on cation sites and 6 Ti on cation sites, in a cell of 48 formula units, stress-free: the element X changes", "AlN with n Zn on cation sites and n Ti on cation sites, in a cell of 48 formula units, stress-free: the number n changes", "AlN with 6 Zn on cation sites and 6 X on cation sites, in a cell of 48 formula units, stress-free: the element X changes"], "method": "Plane-wave PAW DFT in our DFT code, with static nuclei, in a neutral periodic cell of 48 formula units, Al36Zn6Ti6N48. Structures were searched with the learned potential PET-MAD, which also proposed the steps, and relaxed on r²SCAN+rVV10's forces at the k-point (¼, ¼, ¼). Values in r²SCAN, PBEsol and LDA are each relaxed again in that functional, on its own lattice, and HSE06's are single points on the r²SCAN+rVV10 structures. Energies, gaps and charges are taken on four k-points that include Γ, after a search for lower electronic states, which also tries spin in the main method, and in the others if the gap is narrow. A gap is between the last filled and the first empty level there, a defect's included. The smooth cutoff is centred at 570 eV, or 510 eV in HSE06. The cell's size and c/a are free, and it keeps its hexagonal shape. The cations are in one fixed quasi-random arrangement. Coordinations are Hoppe's effective ones, with their weighted bond lengths. The dopants' and vacancies' sites aren't searched again in the reversed state, so it can differ in energy. Uniform reversal is a climbing elastic band on which the columns of atoms along c are held in step. The atoms are otherwise free. A barrier is its top over the starting state. That top wasn't tested for a second unstable direction, so a lower way may lie beside it. The polarisation is half the charge that a reversal moves along c, by Berry phases. Those phases, and the images' and the reversed state's energies, are at (¼, ¼, ¼). The steepest slope is the field along c at which the band's own path would run downhill throughout. Nothing is relaxed in a field, so it only estimates the intrinsic coercive field. Real films switch by nuclei and moving walls, at lower fields. The free path holds no atoms, and its barrier depends on the cell's size. It was searched with PET-MAD, on which its way between the saddles rests. The other methods have only the saddle that is highest in the main one.", "known_errors": ["The checks against measurements give mean differences, for r²SCAN+rVV10 unless another method is named. Our marks were set beforehand. A value's is in brackets, and changes between compositions or stresses have to be within 50% of their size, with 80% going the right way.", "The polarisation, against the remanent one of AlScN, AlBN, AlYN, AlGdN, GaScN and ZnMgO films: 7% off on 15 values (mark 10%); the changes are 37% off; 6 of 6 go the right way. This met our marks.", "The steepest slope of a uniform reversal's energy against its polarisation, in stress-free cells, against alloy films' coercive fields: 4.0 times as large on 9 values (mark 50%). This missed our marks. In clamped AlScN it's 6 times. Films switch by nuclei and moving walls.", "That slope's relative changes, against those of coercive fields: the changes are 39% off; 12 of 14 go the right way. This met our marks.", "Barriers have no measured values. Other dopants weren't checked, nor the effects of vacancies.", "VASP's r²SCAN+rVV10 differs by 1% on 6 barriers (of 228 meV per formula unit on average).", "In undoped crystals, on 24 barriers (of 409 meV per formula unit on average), the differences from the RPA are 3% for r²SCAN+rVV10, 4% for r²SCAN, 8% for PBEsol, 4% for LDA and 2% for HSE06.", "The free path is searched twice, the second time harder, and the lower sound one is kept. ", "Our DFT code warns that the Berry phases' mesh is coarse, but 2×2×4 k-points changed 7 polarisations by 0.2% at most.", "Another quasi-random arrangement of the dopants changed 12 uniform barriers by 4% on average, and 19 meV per formula unit at most."], "starting_state": {"r²SCAN+rVV10": {"a_A": 3.153, "c_A": 5.002, "c_over_a": 1.586, "mean_u": 0.3842, "least_and_most_buckling_of_a_column_A": [0.44, 0.66], "volume_per_cation_site_A3": 21.54, "by_element": {"Al": {"coordination": 3.9, "bond_A": 1.89, "bader_charge_e": 2.5}, "Ti": {"coordination": 3.9, "bond_A": 1.922, "bader_charge_e": 2.04}, "Zn": {"coordination": 3.9, "bond_A": 2.021, "bader_charge_e": 1.11}, "N": {"coordination": 3.9, "bond_A": 1.905, "bader_charge_e": -2.27}}}, "gap_eV": {"r²SCAN+rVV10": 1.43, "HSE06": 2.38}}, "uniform_reversal": {"by the layered hexagonal structure": {"motion": "Each buckled layer flattens, and buckles the other way.", "barrier_meV_per_formula_unit": {"r²SCAN+rVV10": 158.1, "r²SCAN": 168.2, "PBEsol": 128.7, "LDA": 124.8, "HSE06": 158.5}, "polarisation_uC_per_cm2": {"r²SCAN+rVV10": 129.3, "r²SCAN": 129.1, "PBEsol": 128.3, "LDA": 130.2}, "steepest_slope_as_a_field_there_and_back_MV_per_cm": {"r²SCAN+rVV10": [21.3, 21.5], "r²SCAN": [22.4, 22.5], "PBEsol": [17.9, 18.1], "LDA": [17.8, 18.1]}, "reversed_state's_energy_meV_per_formula_unit": {"r²SCAN+rVV10": -4.3, "r²SCAN": -4.2, "PBEsol": -4.0, "LDA": -4.2}, "r²SCAN+rVV10": {"anions'_mean_travel_against_the_cations_A": 1.159, "effective_charge_of_an_anion_over_that_travel_e": -3.0, "images": {"charge_switched_uC_per_cm2": [0.0, 8.2, 20.5, 38.9, 65.0, 99.7, 127.3, 155.8, 191.2, 218.3, 237.4, 250.2, 258.5], "energy_meV_per_formula_unit": [0.0, 12.1, 46.1, 95.4, 140.6, 158.0, 154.9, 155.8, 139.8, 94.7, 43.8, 8.0, -4.3], "largest_force_left_eV_per_A": 0.06}}, "top": {"r²SCAN+rVV10": {"a_A": 3.31, "c_A": 4.294, "c_over_a": 1.297, "mean_u": 0.4755, "least_and_most_buckling_of_a_column_A": [0.08, 0.12], "volume_per_cation_site_A3": 20.37, "by_element": {"Al": {"coordination": 4.3, "bond_A": 1.932, "bader_charge_e": 2.52}, "Ti": {"coordination": 4.5, "bond_A": 1.971, "bader_charge_e": 2.06}, "Zn": {"coordination": 4.5, "bond_A": 2.053, "bader_charge_e": 1.15}, "N": {"coordination": 4.3, "bond_A": 1.948, "bader_charge_e": -2.29}}}, "gap_eV": {"r²SCAN+rVV10": 0.76, "HSE06": 1.74}}}}, "lowest_free_path_found": {"search": "PET-MAD relaxed 10 paths, towards 1 reversed state. The one that was kept, by its r²SCAN+rVV10 top, began as the route by the layered hexagonal structure, taken by single columns. It has 18 high summits in PET-MAD, of which r²SCAN+rVV10 refined 1.", "barrier_meV_per_formula_unit": {"r²SCAN+rVV10": 77.9, "r²SCAN": 74.5, "PBEsol": 75.3, "LDA": 78.7, "HSE06": 73.8}, "r²SCAN+rVV10": {"barrier_eV_per_cell": 3.74, "barrier_over_the_lowest_uniform_one": 0.49, "columns_at_the_top": {"under a fifth of the way": 13, "on their way": 1, "over four fifths of the way": 10}}, "top": {"r²SCAN+rVV10": {"a_A": 3.165, "c_A": 5.049, "c_over_a": 1.595, "mean_u": 0.4829, "least_and_most_buckling_of_a_column_A": [-0.67, 0.64], "volume_per_cation_site_A3": 21.9, "by_element": {"Al": {"coordination": 3.9, "bond_A": 1.884, "bader_charge_e": 2.5}, "Ti": {"coordination": 3.9, "bond_A": 1.924, "bader_charge_e": 2.05}, "Zn": {"coordination": 3.8, "bond_A": 2.014, "bader_charge_e": 1.1}, "N": {"coordination": 3.8, "bond_A": 1.9, "bader_charge_e": -2.27}}}, "gap_eV": {"r²SCAN+rVV10": 1.43, "HSE06": 2.45}}}, "changes": {"from": "AlN, stress-free", "the barrier to uniform reversal by the layered hexagonal structure, in meV per formula unit": {"r²SCAN+rVV10": -68.1, "r²SCAN": -66.6, "PBEsol": -65.8, "LDA": -69.3, "HSE06": -65.1, "methods_agree_on_the_sign": "yes"}, "the barrier on the lowest free path found, in meV per formula unit": {"r²SCAN+rVV10": -17.1, "r²SCAN": -16.9, "PBEsol": -17.2, "LDA": -17.3, "HSE06": -18.2, "methods_agree_on_the_sign": "yes"}, "the polarisation that reverses by the layered hexagonal structure, in μC/cm²": {"r²SCAN+rVV10": -5.7, "r²SCAN": -5.6, "PBEsol": -5.5, "LDA": -5.8, "methods_agree_on_the_sign": "yes"}}, "r²SCAN+rVV10_structure_at_the_top_by_the_layered_hexagonal_structure": {"cell_A": [[9.931, 0.0, 0.0], [0.0, 11.467, 0.0], [0.0, 0.0, 8.587]], "fractional_positions": {"Al": "0.9987 0.0010 0.9768; 0.1627 0.2508 0.9740; 0.0027 0.1652 0.2274; 0.1648 0.4134 0.2230; 0.9965 0.9995 0.4775; 0.1662 0.2489 0.4816; 0.9994 0.1658 0.7271; 0.1605 0.4143 0.7323; 0.9990 0.5002 0.9739; 0.9996 0.6678 0.2295; 0.1688 0.9217 0.2417; 0.9979 0.5001 0.4805; 0.1627 0.7500 0.4867; 0.9946 0.6653 0.7244; 0.1656 0.9196 0.7127; 0.3326 0.1678 0.2271; 0.4992 0.4126 0.2227; 0.5010 0.2493 0.4859; 0.3311 0.4994 0.9708; 0.5042 0.7495 0.9641; 0.4991 0.9223 0.2197; 0.5033 0.7533 0.4911; 0.5028 0.9198 0.7374; 0.8350 0.2473 0.9707; 0.6654 0.1651 0.2287; 0.6670 0.9974 0.4710; 0.8331 0.2470 0.4833; 0.6694 0.1617 0.7259; 0.8354 0.4140 0.7305; 0.6678 0.5002 0.9643; 0.8339 0.7525 0.9736; 0.8349 0.9213 0.2241; 0.6681 0.4992 0.4905; 0.8343 0.7534 0.4803; 0.6720 0.6681 0.7300; 0.8324 0.9196 0.7307", "Ti": "0.1631 0.7544 0.9631; 0.4982 0.2507 0.9647; 0.3325 0.6664 0.2210; 0.3335 0.4981 0.4882; 0.8340 0.4130 0.2233; 0.6682 0.6671 0.2246", "Zn": "0.3323 0.9999 0.9750; 0.3409 0.0044 0.4805; 0.3303 0.1602 0.7262; 0.5020 0.4153 0.7315; 0.3343 0.6701 0.7308; 0.6697 0.9987 0.9832", "N": "0.0024 0.0015 0.2144; 0.1609 0.2523 0.2121; 0.9984 0.1665 0.4638; 0.1611 0.4178 0.4619; 0.9982 0.0024 0.7145; 0.1551 0.2547 0.7172; 0.9983 0.1663 0.9655; 0.1635 0.4200 0.9679; 0.0009 0.5017 0.2140; 0.1632 0.7513 0.2119; 0.9980 0.6643 0.4629; 0.1538 0.9098 0.4680; 0.9974 0.5001 0.7156; 0.1548 0.7504 0.7157; 0.9935 0.6635 0.9660; 0.1541 0.9120 0.9604; 0.3303 0.0011 0.2162; 0.5049 0.2502 0.2116; 0.3335 0.1833 0.4516; 0.5053 0.4189 0.4520; 0.3336 0.9875 0.7180; 0.5094 0.2456 0.7166; 0.3299 0.1795 0.9800; 0.4993 0.4247 0.9799; 0.3301 0.4973 0.2154; 0.5025 0.7479 0.2121; 0.3335 0.6691 0.4564; 0.5101 0.9085 0.4553; 0.3234 0.4955 0.7149; 0.5118 0.7514 0.7184; 0.3374 0.6654 0.9765; 0.5039 0.9072 0.9736; 0.6700 0.0024 0.2298; 0.8347 0.2479 0.2132; 0.6687 0.1694 0.4640; 0.8332 0.4156 0.4637; 0.6688 0.9994 0.7011; 0.8343 0.2504 0.7162; 0.6712 0.1720 0.9646; 0.8347 0.4155 0.9662; 0.6670 0.4979 0.2108; 0.8359 0.7516 0.2150; 0.6689 0.6640 0.4634; 0.8360 0.9147 0.4621; 0.6783 0.5045 0.7189; 0.8339 0.7509 0.7142; 0.6709 0.6651 0.9670; 0.8432 0.9120 0.9663"}}, "run_times": ["one route's r²SCAN+rVV10 relaxations and elastic bands in our DFT code, with starts and steps from PET-MAD (96 atoms): 503 s on 8 vCPUs (AMD EPYC).", "a search for paths with PET-MAD, and its r²SCAN+rVV10 saddles in our DFT code, 2 runs (96 atoms): 2,128 to 2,938 s each on 16 vCPUs (AMD EPYC, Intel Xeon).", "r²SCAN+rVV10 single points in our DFT code, with a search for lower electronic states and Bader charges (96 atoms): 1,471 s on 16 vCPUs (Intel Xeon).", "the phases, bands and saddle relaxed again in r²SCAN, in our DFT code, with steps from PET-MAD (96 atoms): 526 s on 8 vCPUs (Intel Xeon).", "r²SCAN single points in our DFT code, with a search for lower electronic states (96 atoms): 126 s on 16 vCPUs (AMD EPYC).", "the phases, bands and saddle relaxed again in PBEsol, in our DFT code, with steps from PET-MAD (96 atoms): 478 s on 8 vCPUs (Intel Xeon).", "PBEsol single points in our DFT code, with a search for lower electronic states (96 atoms): 126 s on 16 vCPUs (AMD EPYC).", "the phases, bands and saddle relaxed again in LDA, in our DFT code, with steps from PET-MAD (96 atoms): 236 s on 8 vCPUs (AMD EPYC).", "LDA single points in our DFT code, with a search for lower electronic states (96 atoms): 295 s on 16 vCPUs (Intel Xeon).", "HSE06 single points in our DFT code, with a search for lower electronic states (96 atoms): 1,936 s on 16 vCPUs (AMD EPYC).", "r²SCAN+rVV10 single points in our DFT code, with a search for lower electronic states and Berry phases (96 atoms): 163 s on 16 vCPUs (AMD EPYC).", "r²SCAN single points in our DFT code, with a search for lower electronic states and Berry phases (96 atoms): 171 s on 16 vCPUs (AMD EPYC).", "PBEsol single points in our DFT code, with a search for lower electronic states and Berry phases (96 atoms): 286 s on 16 vCPUs (Intel Xeon).", "LDA single points in our DFT code, with a search for lower electronic states and Berry phases (96 atoms): 53 s on 16 vCPUs (AMD EPYC)."]}